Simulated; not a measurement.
{"formula": "SrAu2O4", "space_group": "I4_1/a", "property": "point defect", "of": {"defect": "interstitial O"}, "method": {"name": "r²SCAN supercell at one k-point, searched from several starting structures in PBEsol, corrected for its size, and set against HSE06's band edges", "program": "VASP 6.6.1, with our DFT code for the band edges and the permittivity, and pydefect 0.10.1 for the correction", "known_error": "This sort of defect wasn't checked systematically, but donors' levels deeper than 0.1 eV were 0.4 eV from measured ones on average, and anion vacancies' 0.6 eV; formation energies were 0.5 eV off for Schottky and Frenkel pairs, nearly all in halides, and a like calculation of neutral oxygen vacancies was 0.8 eV off."}, "notes": ["Charges from 0 to −2 were calculated, in a supercell of 70 atoms whose images lie 10.2 Å apart. There, at one mean-value k-point, away from Γ, VASP relaxed nine defect structures with PBEsol, and then, with r²SCAN, the best at each charge that the defect held. A relaxation stops, often at its first step in the second functional, once it is predicted to gain under 4 meV more in the first or 8 meV in the second, and that gain is counted. One that runs out of steps may have up to 50 meV left. The size correction (after Kumagai and Oba) uses a static permittivity of 8.9 to 10.8 by axis.", "Only its likeliest places were calculated, so a lower one may have been missed. Only the nearest neighbours are listed, so longer bonds may be left out. HSE06 often makes so wide a gap too narrow, by a few tenths of an eV or, in the widest, by over 2 eV, so levels may lie further from one edge or both than is given, and one just inside the true gap may be missed. The edges' error also passes into the formation energies of charged states, and of those with a shallow or localised carrier.", "The remaining notes are on the crystal's structure and ground state.", "In our tests on compounds of Rh, Ir, Pd, Pt or Au with oxygen or a halogen, the gap in r²SCAN was typically 30 to 50% narrower than HSE06's, which may itself be too wide.", "With spin–orbit coupling a gap in r²SCAN is usually too narrow, so it needn't be nearer the real one than the gap without."], "caution": "Some of these results are doubtful; see the notes after them.", "structure": {"origin_choice": 2, "cell": {"a": 6.213, "c": 10.188}, "sites": [["Sr", "4a", 0, 0.25, 0.125], ["Au", "8d", 0, 0, 0.5], ["O", "16f", 0.151, 0.4692, 0.3268]], "relaxed_in": "r²SCAN", "starting_structure": "a measured one from the Crystallography Open Database"}, "values": {"host_band_gap_eV": 3.25, "stable_charges": [0], "further_charges_may_be_stable": true, "transition_levels": [], "formation_energy_with_fermi_level_at_valence_band_top_eV": {"0": 2.46, "-2": 9.67}, "formation_energy_with_fermi_level_in_mid_gap_eV": 2.46, "growth_for_these_energies": {"chemical_potentials_from_elements_at_0_K_eV": {"O": -0.88}, "in_equilibrium_with": ["elemental Au", "solid Sr₅Au₂O₈ from the Materials Project"]}}, "ground_state": {"method": "r²SCAN", "program": "our DFT code", "energy_above_hull_meV_per_atom": 0, "magnetic_order": "none"}, "notes_on_the_results": {"notes": ["Aligned by the mean electrostatic potential, HSE06's valence-band top lies 0.92 eV below r²SCAN's, and its conduction-band bottom 0.43 eV above r²SCAN's, whose gap is 1.90 eV with the supercell's settings. These values leave out spin–orbit coupling, which narrows the ground state's gap by 0.11 eV. Unless it is said below, a deep level stays put while those edges move, so its depth changes by that edge's shift.", "The defect is neutral at every Fermi level, with no level in the gap.", "At a charge of 0, it has 1 O at 1.45 Å, and one O atom has moved 0.7 Å away from it.", "At a charge of −2 it or the atoms near it can rearrange, but the best such structure that was found misses being stable by 0.70 eV where it comes nearest: it has 1 O at 1.84 Å.", "By these energies the crystal can't form from O₂ at 1000 K and 1 bar (−1.10 eV for O), so the growth that needs the least of that gas is taken, whether or not it is the best. From its element at 0 K, whatever else that would form, it costs 0.88 eV less.", "No run was made at a positive charge, since the search stops where PBEsol shows no level of the defect's own for more holes, so such a state isn't ruled out.", "These numbers aren't settled, and are only for information. With the Fermi level at the valence-band top, the formation energy came out at 6.24 eV at a charge of −1."]}, "run_times": {"this_property": ["Our DFT code, r²SCAN single point (14 atoms, 4×4×4 k-mesh): 8 s on 4 vCPUs (AMD EPYC).", "Our DFT code, HSE06 single point with band energies (14 atoms, 4×4×4 k-mesh, bands at 2 k-points): 44 s on 16 vCPUs (AMD EPYC).", "Our DFT code, r²SCAN single point with band energies (14 atoms, 5×5×5 k-mesh, bands at 4 k-points): 10 s on 4 vCPUs (AMD EPYC).", "Our DFT code, r²SCAN DFPT Γ-point phonons, permittivity and Born charges with their ground state (14 atoms, 75 k-points, further k-points of its own for the field's response): 20 s on 16 vCPUs (AMD EPYC).", "pydefect, finite-size charge corrections, 6 runs: 2 to 3 s each on 4 vCPUs, summing to 13 s.", "Its runs, timed or not, include those on the perfect crystal, and any on an element, but not those behind its hull of competing phases."]}}